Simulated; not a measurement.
{"formula": "C18H16N2O2", "space_group": "Pnc2", "property": "electric field gradients and quadrupole couplings", "method": {"name": "r²SCAN+rVV10", "program": "dft", "known_error": "In our tests on 74 crystals, 83 quadrupole couplings of various elements lay typically 10% from the measured ones, and within 25% four times in five, though small ones can be far off."}, "notes": ["The gradients are for atoms at rest. Vzz is the tensor's principal value of largest size. A coupling is the size of eQVzz/h, for the isotope's tabulated quadrupole moment Q (Stone, IAEA, INDC(NDS)-0833, 2021). A site's number counts its element's sites in the structure's order.", "Our tests had no ²H, and no ¹⁴N in a molecule. Where water or a CH₃, NH₃ or NH₄ group turns, a measured coupling is an average, and can be far smaller.", "The remaining notes are on the crystal's structure and ground state.", "In a crystal of molecules, the gap in r²SCAN+rVV10 was typically 35 to 45% narrower than by G₀W₀ in our tests."], "values": {"sites": {"C1": {"Vzz_1e21_V_per_m2": 0.77, "asymmetry": 0.52}, "C2": {"Vzz_1e21_V_per_m2": 3.07, "asymmetry": 0.22}, "C3": {"Vzz_1e21_V_per_m2": 2.86, "asymmetry": 0.09}, "C4": {"Vzz_1e21_V_per_m2": 2.96, "asymmetry": 0.05}, "C5": {"Vzz_1e21_V_per_m2": 1.9, "asymmetry": 0.77}, "C6": {"Vzz_1e21_V_per_m2": 3.51, "asymmetry": 0.5}, "C7": {"Vzz_1e21_V_per_m2": 3.01, "asymmetry": 0.35}, "C8": {"Vzz_1e21_V_per_m2": 3.01, "asymmetry": 0.11}, "C9": {"Vzz_1e21_V_per_m2": -2.69, "asymmetry": 0.3}, "H1": {"Vzz_1e21_V_per_m2": 2.78, "asymmetry": 0.03, "isotope": "2H", "quadrupole_coupling_size_MHz": 0.192, "highest_NQR_line_MHz": 0.146}, "H2": {"Vzz_1e21_V_per_m2": 2.79, "asymmetry": 0.06, "isotope": "2H", "quadrupole_coupling_size_MHz": 0.193, "highest_NQR_line_MHz": 0.148}, "H3": {"Vzz_1e21_V_per_m2": 2.72, "asymmetry": 0.04, "isotope": "2H", "quadrupole_coupling_size_MHz": 0.188, "highest_NQR_line_MHz": 0.143}, "H4": {"Vzz_1e21_V_per_m2": 2.75, "asymmetry": 0.05, "isotope": "2H", "quadrupole_coupling_size_MHz": 0.19, "highest_NQR_line_MHz": 0.145}, "H5": {"Vzz_1e21_V_per_m2": 2.77, "asymmetry": 0.05, "isotope": "2H", "quadrupole_coupling_size_MHz": 0.192, "highest_NQR_line_MHz": 0.146}, "H6": {"Vzz_1e21_V_per_m2": 2.74, "asymmetry": 0.07, "isotope": "2H", "quadrupole_coupling_size_MHz": 0.189, "highest_NQR_line_MHz": 0.145}, "H7": {"Vzz_1e21_V_per_m2": 2.73, "asymmetry": 0.05, "isotope": "2H", "quadrupole_coupling_size_MHz": 0.189, "highest_NQR_line_MHz": 0.144}, "H8": {"Vzz_1e21_V_per_m2": 2.75, "asymmetry": 0.05, "isotope": "2H", "quadrupole_coupling_size_MHz": 0.19, "highest_NQR_line_MHz": 0.145}, "O": {"Vzz_1e21_V_per_m2": -15.5, "asymmetry": 0.08, "isotope": "17O", "quadrupole_coupling_size_MHz": 9.6, "highest_NQR_line_MHz": 2.88}, "N": {"Vzz_1e21_V_per_m2": -9.71, "asymmetry": 0.03, "Vzz_axis": "at 76° to its shortest bond (to C)", "isotope": "14N", "quadrupole_coupling_size_MHz": 4.8, "highest_NQR_line_MHz": 3.63}}}, "structure": {"cell": {"a": 7.234, "b": 12.64, "c": 7.264}, "sites": [["C", "4c", 0.0459, 0.1814, 0.0117], ["C", "4c", 0.127, 0.7418, 0.4686], ["C", "4c", 0.1364, 0.6494, 1], ["C", "4c", 0.2826, 0.6906, 0.3973], ["C", "4c", 0.2964, 0.5935, 0.9589], ["C", "4c", 0.3178, 0.0224, 0.4943], ["C", "4c", 0.4107, 0.0328, 0.1698], ["C", "4c", 0.4461, 0.745, 0.3615], ["C", "4c", 0.453, 0.6473, 0.8943], ["H", "4c", 0.0245, 0.1301, 0.1313], ["H", "4c", 0.0178, 0.6082, 0.0566], ["H", "4c", 0.0876, 0.1312, 0.8964], ["H", "4c", 0.1595, 0.235, 0.0449], ["H", "4c", 0.2757, 0.6066, 0.3666], ["H", "4c", 0.2898, 0.5161, 0.643], ["H", "4c", 0.4162, 0.0942, 0.0648], ["H", "4c", 0.4346, 0.2042, 0.805], ["O", "4c", 0.2858, 0.061, 0.6457], ["N", "4c", 0.3885, 0.083, 0.3503]], "relaxed_in": "r²SCAN+rVV10", "starting_structure": "a measured one from the Crystallography Open Database"}, "ground_state": {"method": "r²SCAN+rVV10", "program": "dft", "energy_above_hull_meV_per_atom": 192, "magnetic_order": "none"}, "notes_on_the_results": {"notes": ["Among the atoms of N, Vzz lies along 4 different directions.", "By Löwdin's projections, N's p orbital along the axis of Vzz holds 1.62 electrons, and the two across it 1.16 each on average. These counts move charge from anions to cations, so they compare only between sites with like neighbours, and to about 0.03 electron. In our tests such counts followed large changes of a gradient, but not always those of about 10%."]}, "run_times": {"this_property": ["r²SCAN+rVV10 single point with electric field gradients (76 atoms, 75 k-points): 30 s on 16 vCPUs (Intel Xeon).", "r²SCAN+rVV10 single point (76 atoms, 75 k-points): 63 s on 16 vCPUs (Intel Xeon).", "Together these used 25 vCPU-minutes."]}}